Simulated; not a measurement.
{"material": "TiN(001) on TiB(101) (FeB structure)", "family": "metal films on borides", "design": {"metal": "TiN(001)", "substrate": "TiB(101)"}, "interface": "TiN(001) on TiB(101) (FeB structure)", "metal_structure": "rock salt", "model": "A clean film on a clean face, at 0 K. It is strained to a common cell with at least six of its atoms to a layer, and never to a smaller one or a multiple of that, even where the two lattices match, so it usually meets the face at many different sites. The work of adhesion is the work to part them, or twice the metal's surface energy if that is less. The contact angle follows from it by the Young–Dupré equation.", "method": "r²SCAN+rVV10 with PAW at 450 eV, in the DFT code. The learned potential PET-MAD searched for the face's reconstruction and the film's placing, and DFT relaxed the lowest that it found, with the ceramic's lower half held and the film's outer layers rigid. There is no dipole correction. Each material's crystal and surface energy, and an insulator's band edges, were calculated once beforehand, and aren't among this design's timed runs.", "check_against_measurements": {"summary": "The work of adhesion was compared with published wetting, mostly read at second hand (Samsonov 1973, Passerone 2006 and 2007, and others). Nearly all is of liquid drops, whose works were divided by 0.78, the median ratio of the liquids' measured tensions to the calculated surface energies. On 18 pairs, changes were 1.21 J/m² off, against 1.36 for predicting none. All 18 were calculated to wet fully, though 13 were measured at over 90°, perhaps on oxidised faces. Each value is then twice the metal's surface energy, whatever the substrate. With one disputed pair, Cu on TiB₂, the method is no better than predicting no change. The height is unchecked. Those pairs are all on TiB₂, ZrB₂ and HfB₂, so the other borides are unchecked, as are films of Sb, Bi and compounds.", "properties": {"work of adhesion": {"bar": "missed, with an error in a change of 1.21 J/m² where at most 0.45 was allowed, and 55% of signs right where 80% were needed", "least_change_taken_as_resolved": "1.3 J/m²"}}}, "warnings": ["The film is perfectly ordered, and none of its elements is let gather at a face. Its contact angle is only formal."], "caution": "Some of these results are doubtful; see the notes after them.", "work_of_adhesion_J_per_m2": 2.48, "work_to_part_J_per_m2": 2.48, "work_to_part_before_sides_relax_J_per_m2": 3.8, "work_to_part_by_PET_MAD_J_per_m2": 1.86, "given_back_as_sides_relax_J_per_m2": {"film": 1.18, "ceramic": 0.14}, "contact_angle_degrees": 67, "metal_surface_energy_J_per_m2": 1.78, "ceramic_surface_energy_mean_of_both_faces_J_per_m2": 3.3, "first_layer_above_highest_ceramic_atom_angstrom": 1.92, "first_layer_to_nearest_ceramic_atom": {"N–Ti": {"least_angstrom": 2.02, "mean_angstrom": 2.79, "film_atoms": 8, "film_atoms_near_the_least": 2, "near_means_within_angstrom": 0.35}, "N–B": {"least_angstrom": 2.56, "mean_angstrom": 2.85, "film_atoms": 8, "film_atoms_near_the_least": 5, "near_means_within_angstrom": 0.35}, "Ti–Ti": {"least_angstrom": 2.62, "mean_angstrom": 2.88, "film_atoms": 8, "film_atoms_near_the_least": 6, "near_means_within_angstrom": 0.35}, "Ti–B": {"least_angstrom": 2.34, "mean_angstrom": 2.57, "film_atoms": 8, "film_atoms_near_the_least": 6, "near_means_within_angstrom": 0.35}}, "in_the_top_angstrom_of_a_cell_of_the_bare_face": "1 Ti and 3 B", "area_angstrom2": 69.4, "film_principal_strains": [0.0319, -0.0577], "angle_as_laid_between_film_shortest_in_plane_bond_and_face_shortest_repeat_degrees": 26.5, "k_mesh": [4, 3, 1], "crystals": ["TiB is indexed in Pnma, with a = 6.091 Å, b = 3.044 Å, c = 4.550 Å, as DFT relaxed it. It started from the Crystallography Open Database's entry 9008946, which PET-MAD relaxed first."], "structure_relaxed_by_PET_MAD": {"cell_angstrom": [[-7.603, 3.044, 0.0], [0.0, -9.133, 0.0], [0.0, 0.0, 29.366]], "elements": ["Ti", "Ti", "Ti", "Ti", "Ti", "Ti", "Ti", "Ti", "Ti", "B", "B", "B", "B", "B", "B", "B", "B", "B", "B", "B", "B", "Ti", "Ti", "Ti", "Ti", "Ti", "Ti", "Ti", "Ti", "Ti", "Ti", "Ti", "Ti", "B", "B", "B", "B", "B", "B", "B", "B", "B", "B", "B", "B", "Ti", "Ti", "Ti", "Ti", "Ti", "Ti", "Ti", "Ti", "Ti", "Ti", "Ti", "Ti", "B", "B", "B", "B", "B", "B", "B", "B", "B", "B", "B", "B", "Ti", "Ti", "Ti", "Ti", "Ti", "Ti", "Ti", "Ti", "Ti", "Ti", "Ti", "N", "N", "N", "N", "N", "N", "N", "N", "Ti", "Ti", "Ti", "Ti", "Ti", "Ti", "Ti", "Ti", "N", "N", "N", "N", "N", "N", "N", "N", "Ti", "Ti", "Ti", "Ti", "Ti", "Ti", "Ti", "Ti", "N", "N", "N", "N", "N", "N", "N", "N", "Ti", "Ti", "Ti", "Ti", "Ti", "Ti", "Ti", "Ti", "N", "N", "N", "N", "N", "N", "N", "N"], "positions_angstrom": [[-2.769, -3.806, 5.5], [-2.769, -0.762, 5.5], [-2.769, -6.85, 5.5], [-0.435, -5.328, 5.898], [-0.435, -2.284, 5.898], [-0.435, -8.373, 5.898], [-4.921, -5.328, 6.732], [-4.921, -2.284, 6.732], [-4.921, 0.76, 6.732], [-6.701, -3.806, 7.024], [-6.701, -0.762, 7.024], [-6.701, 2.282, 7.024], [-2.59, -5.328, 7.208], [-2.59, -2.284, 7.208], [-2.59, 0.76, 7.208], [-3.426, -3.806, 7.711], [-3.426, -0.762, 7.711], [-3.426, -6.85, 7.711], [-6.94, -5.328, 7.935], [-6.94, -2.284, 7.935], [-6.94, 0.76, 7.935], [-1.108, -3.806, 8.189], [-1.108, -0.762, 8.189], [-1.108, -6.85, 8.189], [-5.55, -3.806, 9.075], [-5.55, -0.761, 9.075], [-5.55, -6.85, 9.075], [-3.172, -5.328, 9.488], [-3.172, -2.284, 9.488], [-3.172, 0.761, 9.488], [-0.033, -5.327, 10.375], [-0.033, -2.283, 10.375], [-0.033, -8.372, 10.375], [-1.812, -3.804, 10.64], [-1.81, -0.761, 10.646], [-1.811, -6.85, 10.646], [-5.298, -5.329, 10.838], [-5.299, -2.283, 10.843], [-5.295, 0.76, 10.844], [-6.139, -3.802, 11.346], [-6.132, -0.759, 11.349], [-6.134, 2.276, 11.345], [-2.059, -5.324, 11.586], [-2.061, -2.283, 11.595], [-2.06, 0.76, 11.594], [-3.824, -3.808, 11.847], [-3.813, -0.765, 11.861], [-3.816, -6.846, 11.856], [-0.697, -3.8, 12.716], [-0.705, -0.768, 12.742], [-0.708, -6.85, 12.726], [-5.942, -5.335, 13.061], [-5.926, -2.27, 13.094], [-5.904, 0.749, 13.103], [-2.791, -5.31, 14.206], [-2.783, -2.305, 14.118], [-2.777, 0.759, 14.169], [-4.585, -3.798, 14.318], [-4.528, -0.765, 14.354], [-4.538, -6.829, 14.311], [-0.478, -5.316, 14.496], [-0.467, -2.29, 14.6], [-0.496, -8.394, 14.573], [-1.258, -3.798, 14.863], [-1.222, -0.774, 14.964], [-1.24, -6.828, 14.895], [-4.952, -5.289, 15.061], [-4.882, -2.281, 15.106], [-4.816, 0.775, 15.09], [-6.678, -3.843, 15.43], [-6.548, -0.788, 15.463], [-6.5, 2.289, 15.444], [-5.152, -4.897, 17.522], [-9.056, -3.258, 17.32], [-8.294, -5.996, 17.412], [-7.301, -8.631, 17.661], [-6.072, -2.208, 17.647], [-4.319, -7.567, 17.382], [-11.076, -7.112, 16.716], [-9.999, -0.592, 17.467], [-10.908, -2.568, 17.468], [-7.094, -4.057, 17.439], [-6.295, -6.774, 17.466], [-5.319, -9.471, 17.489], [-4.243, -2.953, 17.581], [-10.097, -5.247, 17.439], [-9.19, -7.871, 17.573], [-8.039, -1.388, 17.478], [-4.274, -2.943, 19.662], [-8.111, -1.445, 19.617], [-7.172, -4.109, 19.558], [-6.231, -6.744, 19.574], [-5.24, -9.42, 19.61], [-10.948, -2.588, 19.608], [-10.052, -5.246, 19.585], [-9.129, -7.88, 19.652], [-5.252, -4.866, 19.615], [-9.055, -3.339, 19.538], [-8.141, -5.99, 19.571], [-7.176, -8.653, 19.653], [-6.2, -2.2, 19.671], [-4.332, -7.525, 19.55], [-10.985, -7.129, 19.675], [-9.997, -0.677, 19.596], [-5.267, -4.856, 21.754], [-9.068, -3.334, 21.754], [-8.118, -5.997, 21.754], [-7.168, -8.661, 21.754], [-6.217, -2.192, 21.754], [-4.317, -7.519, 21.754], [-10.969, -7.139, 21.754], [-10.019, -0.67, 21.754], [-10.969, -2.572, 21.754], [-7.168, -4.095, 21.754], [-6.217, -6.758, 21.754], [-5.267, -9.422, 21.754], [-4.317, -2.953, 21.754], [-10.019, -5.236, 21.754], [-9.068, -7.9, 21.754], [-8.118, -1.431, 21.754], [-4.317, -2.953, 23.866], [-8.118, -1.431, 23.866], [-7.168, -4.095, 23.866], [-6.217, -6.758, 23.866], [-5.267, -9.422, 23.866], [-10.969, -2.572, 23.866], [-10.019, -5.236, 23.866], [-9.068, -7.9, 23.866], [-5.267, -4.856, 23.866], [-9.068, -3.334, 23.866], [-8.118, -5.997, 23.866], [-7.168, -8.661, 23.866], [-6.217, -2.192, 23.866], [-4.317, -7.519, 23.866], [-10.969, -7.139, 23.866], [-10.019, -0.67, 23.866]]}, "structure_relaxed_by_DFT": {"cell_angstrom": [[-7.603, 3.044, 0.0], [0.0, -9.133, 0.0], [0.0, 0.0, 29.366]], "elements": ["Ti", "Ti", "Ti", "Ti", "Ti", "Ti", "Ti", "Ti", "Ti", "B", "B", "B", "B", "B", "B", "B", "B", "B", "B", "B", "B", "Ti", "Ti", "Ti", "Ti", "Ti", "Ti", "Ti", "Ti", "Ti", "Ti", "Ti", "Ti", "B", "B", "B", "B", "B", "B", "B", "B", "B", "B", "B", "B", "Ti", "Ti", "Ti", "Ti", "Ti", "Ti", "Ti", "Ti", "Ti", "Ti", "Ti", "Ti", "B", "B", "B", "B", "B", "B", "B", "B", "B", "B", "B", "B", "Ti", "Ti", "Ti", "Ti", "Ti", "Ti", "Ti", "Ti", "Ti", "Ti", "Ti", "N", "N", "N", "N", "N", "N", "N", "N", "Ti", "Ti", "Ti", "Ti", "Ti", "Ti", "Ti", "Ti", "N", "N", "N", "N", "N", "N", "N", "N", "Ti", "Ti", "Ti", "Ti", "Ti", "Ti", "Ti", "Ti", "N", "N", "N", "N", "N", "N", "N", "N", "Ti", "Ti", "Ti", "Ti", "Ti", "Ti", "Ti", "Ti", "N", "N", "N", "N", "N", "N", "N", "N"], "positions_angstrom": [[-2.769, -3.806, 5.5], [-2.769, -0.762, 5.5], [-2.769, -6.85, 5.5], [-0.435, -5.328, 5.898], [-0.435, -2.284, 5.898], [-0.435, -8.373, 5.898], [-4.921, -5.328, 6.732], [-4.921, -2.284, 6.732], [-4.921, 0.76, 6.732], [-6.701, -3.806, 7.024], [-6.701, -0.762, 7.024], [-6.701, 2.282, 7.024], [-2.59, -5.328, 7.208], [-2.59, -2.284, 7.208], [-2.59, 0.76, 7.208], [-3.426, -3.806, 7.711], [-3.426, -0.762, 7.711], [-3.426, -6.85, 7.711], [-6.94, -5.328, 7.935], [-6.94, -2.284, 7.935], [-6.94, 0.76, 7.935], [-1.108, -3.806, 8.189], [-1.108, -0.762, 8.189], [-1.108, -6.85, 8.189], [-5.55, -3.806, 9.075], [-5.55, -0.761, 9.075], [-5.55, -6.85, 9.075], [-3.172, -5.328, 9.488], [-3.172, -2.284, 9.488], [-3.172, 0.761, 9.488], [-0.033, -5.327, 10.375], [-0.033, -2.283, 10.375], [-0.033, -8.372, 10.375], [-1.816, -3.808, 10.654], [-1.813, -0.764, 10.66], [-1.812, -6.853, 10.654], [-5.302, -5.33, 10.83], [-5.302, -2.285, 10.838], [-5.299, 0.757, 10.837], [-6.14, -3.806, 11.327], [-6.135, -0.763, 11.338], [-6.136, 2.274, 11.327], [-2.061, -5.329, 11.592], [-2.06, -2.29, 11.597], [-2.056, 0.754, 11.601], [-3.82, -3.813, 11.869], [-3.813, -0.769, 11.881], [-3.812, -6.85, 11.863], [-0.687, -3.805, 12.711], [-0.692, -0.785, 12.73], [-0.7, -6.852, 12.714], [-5.934, -5.336, 13.051], [-5.937, -2.281, 13.085], [-5.9, 0.758, 13.092], [-2.792, -5.319, 14.19], [-2.783, -2.325, 14.128], [-2.766, 0.748, 14.149], [-4.586, -3.808, 14.306], [-4.532, -0.779, 14.316], [-4.534, -6.838, 14.27], [-0.47, -5.331, 14.463], [-0.45, -2.302, 14.599], [-0.477, -8.407, 14.531], [-1.275, -3.813, 14.88], [-1.228, -0.781, 14.954], [-1.236, -6.843, 14.868], [-4.946, -5.307, 15.055], [-4.887, -2.289, 15.116], [-4.794, 0.756, 15.066], [-6.662, -3.86, 15.396], [-6.543, -0.786, 15.421], [-6.498, 2.284, 15.407], [-5.14, -4.897, 17.427], [-9.03, -3.205, 17.13], [-8.265, -5.91, 17.28], [-7.319, -8.579, 17.538], [-6.044, -2.191, 17.572], [-4.306, -7.543, 17.194], [-11.041, -7.106, 16.708], [-9.99, -0.584, 17.291], [-10.892, -2.529, 17.36], [-7.08, -4.035, 17.374], [-6.283, -6.756, 17.409], [-5.316, -9.451, 17.444], [-4.225, -2.921, 17.502], [-10.083, -5.218, 17.367], [-9.185, -7.847, 17.492], [-8.018, -1.35, 17.409], [-4.26, -2.919, 19.57], [-8.116, -1.418, 19.512], [-7.182, -4.089, 19.445], [-6.219, -6.719, 19.458], [-5.231, -9.376, 19.51], [-10.934, -2.56, 19.525], [-10.038, -5.212, 19.474], [-9.12, -7.844, 19.545], [-5.247, -4.837, 19.519], [-9.054, -3.316, 19.46], [-8.133, -5.963, 19.487], [-7.174, -8.626, 19.546], [-6.201, -2.174, 19.577], [-4.324, -7.489, 19.463], [-10.978, -7.098, 19.579], [-9.994, -0.653, 19.501], [-5.262, -4.833, 21.654], [-9.064, -3.311, 21.654], [-8.113, -5.975, 21.654], [-7.163, -8.639, 21.654], [-6.212, -2.17, 21.654], [-4.312, -7.497, 21.654], [-10.964, -7.117, 21.654], [-10.014, -0.648, 21.654], [-10.964, -2.55, 21.654], [-7.163, -4.072, 21.654], [-6.213, -6.736, 21.654], [-5.262, -9.4, 21.654], [-4.312, -2.931, 21.654], [-10.014, -5.214, 21.654], [-9.064, -7.878, 21.654], [-8.113, -1.409, 21.654], [-4.312, -2.931, 23.767], [-8.113, -1.409, 23.767], [-7.163, -4.072, 23.767], [-6.213, -6.736, 23.767], [-5.262, -9.4, 23.767], [-10.964, -2.55, 23.767], [-10.014, -5.214, 23.767], [-9.064, -7.878, 23.767], [-5.262, -4.833, 23.767], [-9.064, -3.311, 23.767], [-8.113, -5.975, 23.767], [-7.163, -8.639, 23.767], [-6.212, -2.17, 23.767], [-4.312, -7.497, 23.767], [-10.964, -7.117, 23.767], [-10.014, -0.648, 23.767]]}, "notes_on_the_results": {"warnings": ["The first layer has been pulled out of shape. For 1 of its 8 Ti, the nearest atom of the film's other layers is 2.87 Å away, against 2.11 Å as it was laid. Parting the film just behind that layer wasn't calculated."]}, "run_times": ["search of a film's placings with PET-MAD (136 atoms): 98 s on 16 vCPUs (Intel Xeon).", "r²SCAN+rVV10 relaxation of a slab, 5 runs (64 to 136 atoms): 59 to 763 s each on 16 vCPUs (AMD EPYC, Intel Xeon)."]}